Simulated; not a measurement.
{"formula": "RbK4Cl5", "space_group": "C2/m", "property": "electric field gradients and quadrupole couplings", "method": {"name": "r²SCAN+rVV10", "program": "dft", "known_error": "In our tests on 74 crystals, 83 quadrupole couplings of various elements lay typically 10% from the measured ones, and within 25% four times in five, though small ones can be far off."}, "notes": ["The gradients are for atoms at rest. Vzz is the tensor's principal value of largest size. A coupling is the size of eQVzz/h, for the isotope's tabulated quadrupole moment Q (Stone, IAEA, INDC(NDS)-0833, 2021). A site's number counts its element's sites in the structure's order.", "The remaining notes are on the crystal's structure and ground state.", "The gap of a halide in r²SCAN+rVV10 is typically 25 to 35% too narrow, by our tests."], "caution": "Some of these results are doubtful; see the notes after them.", "structure": {"cell": {"a": 14.774, "b": 4.449, "c": 10.917, "beta": 119.54}, "sites": [["Rb", "2a", 0, 0, 0], ["K", "4i", 0.2016, 0, 0.7966], ["K", "4i", 0.4019, 0, 0.5999], ["Cl", "2c", 0, 0, 0.5], ["Cl", "4i", 0.2024, 0, 0.3074], ["Cl", "4i", 0.3945, 0, 0.1047]], "relaxed_in": "r²SCAN+rVV10", "starting_structure": "a calculated one from the Alexandria database"}, "values": {"sites": {"Rb": {"Vzz_1e21_V_per_m2": 1.06, "asymmetry": 0.41, "isotope": "87Rb", "quadrupole_coupling_size_MHz": 3.43, "highest_NQR_line_MHz": 1.76}, "K1": {"Vzz_1e21_V_per_m2": 0.33, "asymmetry": 0.2, "isotope": "39K", "quadrupole_coupling_size_MHz": 0.483, "highest_NQR_line_MHz": 0.243}, "K2": {"Vzz_1e21_V_per_m2": -0.25, "asymmetry": 0.94, "isotope": "39K", "quadrupole_coupling_size_MHz": 0.362, "highest_NQR_line_MHz": 0.206}, "Cl1": {"Vzz_1e21_V_per_m2": -0.027, "asymmetry": 0.91, "Vzz_axis": "at 46° to its shortest bond (to K)", "isotope": "35Cl", "quadrupole_coupling_size_MHz": 0.053, "highest_NQR_line_MHz": 0.03}, "Cl2": {"Vzz_1e21_V_per_m2": -0.43, "asymmetry": 0.59, "Vzz_axis": "along its bonds to K and Rb", "isotope": "35Cl", "quadrupole_coupling_size_MHz": 0.859, "highest_NQR_line_MHz": 0.454}, "Cl3": {"Vzz_1e21_V_per_m2": 0.42, "asymmetry": 0.65, "Vzz_axis": "towards a neighbouring K", "isotope": "35Cl", "quadrupole_coupling_size_MHz": 0.823, "highest_NQR_line_MHz": 0.439}}}, "ground_state": {"method": "r²SCAN+rVV10", "program": "dft", "energy_above_hull_meV_per_atom": 4, "magnetic_order": "none"}, "notes_on_the_results": {"notes": ["By Löwdin's projections, Cl1's p orbital along the axis of Vzz holds 1.94 electrons, and the two across it 1.94 each on average; Cl2's p orbital along the axis of Vzz holds 1.94 electrons, and the two across it 1.94 each on average; Cl3's p orbital along the axis of Vzz holds 1.94 electrons, and the two across it 1.94 each on average. These counts move charge from anions to cations, so they compare only between sites with like neighbours, and to about 0.03 electron. In our tests an imbalance of under 0.2 electron followed the gradient poorly.", "Where the asymmetry is near 1, Vzz's sign and axis say little."]}, "run_times": {"this_property": ["r²SCAN+rVV10 single point with electric field gradients (10 atoms, 120 k-points): 25 s on 4 vCPUs (Intel Xeon).", "r²SCAN+rVV10 single point (10 atoms, 120 k-points): 32 s on 4 vCPUs (Intel Xeon).", "Together these used 3.8 vCPU-minutes."]}}